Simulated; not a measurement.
{"formula": "Zr2CoRhBi2", "space_group": "Pm", "property": "band gap", "method": {"name": "HSE06, without phonons or spin–orbit coupling, but for the values that name the coupling", "program": "dft", "known_error": "In our tests on eight compounds of Cr, Fe, Co or Ni without moments, HSE06's gap was always wider than the measured one, by 0.5 to 2.3 eV, about as much as it lay above plain r²SCAN's."}, "notes": ["In our tests on eight semiconductors of Ru or Ir, HSE06's gaps were 0.3 eV wider than measured on average, and r²SCAN's were the nearer in six.", "The change that spin–orbit coupling makes to the gap is from HSE06 made self-consistent with it.", "Coordinates of k are in the reciprocal axes of the conventional cell.", "The remaining notes are on the crystal's structure and ground state.", "r²SCAN puts the magnetic metals Cr, Fe and Co too low in energy beside many of their compounds, so one that has been made can seem unstable, most of all where that element is among its competing phases."], "values": {"band_gap_eV": 1.04, "gap_type": "indirect", "valence_top_at": "Γ", "conduction_bottom_at": "zone-boundary point k = (0.5, 0.5, −0.5)", "least_direct_gap_eV": 1.15, "least_direct_gap_at": "Γ", "band_gap_with_spin_orbit_eV": 0.96, "least_direct_gap_with_spin_orbit_eV": 1.07}, "structure": {"cell": {"a": 7.722, "b": 4.451, "c": 14.776, "beta": 99.9}, "sites": [["Zr", "1a", 0, 0, 0], ["Zr", "1a", 0.2447, 0, 0.7513], ["Zr", "1a", 0.4937, 0, 0.502], ["Zr", "1a", 0.7468, 0, 0.2444], ["Zr", "1b", 0.0025, 0.5, 0.5029], ["Zr", "1b", 0.2459, 0.5, 0.2448], ["Zr", "1b", 0.4996, 0.5, 0.0021], ["Zr", "1b", 0.7549, 0.5, 0.7538], ["Co", "1a", 0.1859, 0, 0.5647], ["Co", "1a", 0.6864, 0, 0.0623], ["Co", "1a", 0.9391, 0, 0.8149], ["Co", "1b", 0.1863, 0.5, 0.0615], ["Rh", "1a", 0.4328, 0, 0.3093], ["Rh", "1b", 0.4362, 0.5, 0.8144], ["Rh", "1b", 0.6861, 0.5, 0.5653], ["Rh", "1b", 0.9358, 0.5, 0.3094], ["Bi", "1a", 0.1234, 0, 0.3794], ["Bi", "1a", 0.3713, 0, 0.1192], ["Bi", "1a", 0.6326, 0, 0.8786], ["Bi", "1a", 0.8813, 0, 0.6295], ["Bi", "1b", 0.119, 0.5, 0.8779], ["Bi", "1b", 0.3662, 0.5, 0.625], ["Bi", "1b", 0.6236, 0.5, 0.3753], ["Bi", "1b", 0.8724, 0.5, 0.119]], "relaxed_in": "r²SCAN", "starting_structure": "a calculated one from the Open Quantum Materials Database"}, "ground_state": {"method": "r²SCAN", "program": "dft", "energy_above_hull_meV_per_atom": 10, "band_gap_eV": 0.89, "band_gap_with_spin_orbit_eV": 0.82, "magnetic_order": "none"}, "run_times": {"this_property": ["HSE06 single point with band energies (24 atoms, 32 k-points, bands at 3 k-points): 2.3 min on 32 vCPUs (Intel Xeon).", "HSE06 single point with band energies (24 atoms, 8 k-points, bands at 1 k-point): 35 s on 16 vCPUs (AMD EPYC).", "HSE06+SOC single point with band energies (24 atoms, 8 k-points, bands at 1 k-point): 3.0 min on 32 vCPUs (AMD EPYC).", "Together these used 3.0 vCPU-hours."]}}